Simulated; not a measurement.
{"formula": "BaAgAuSb2", "space_group": "P4/nmm", "property": "plasma frequency and Fermi velocity", "method": {"name": "r²SCAN+rVV10", "program": "The DFT code and BoltzTraP2 26.3.1", "known_error": "In our tests on 28 metals, its plasma frequencies missed the measured ones by 13% in the median and were mostly too high, most of all in the magnets Fe and FeSn, at 1.7 and 2.6 times the measured."}, "notes": ["BoltzTraP2 interpolated the bands from 1530 irreducible k-points. The sums over the Fermi surface are at 300 K, without spin–orbit coupling. The plasma frequency is Drude's, unscreened. All electrons are taken to have one mean free path λ, which isn't calculated. Correlations that make electrons heavier are left out."], "structure": {"origin_choice": 2, "cell": {"a": 4.833, "c": 11.386}, "sites": [["Ba", "2c", 0.25, 0.25, 0.2452], ["Ag", "2a", 0.75, 0.25, 0], ["Au", "2c", 0.25, 0.25, 0.6302], ["Sb", "2b", 0.75, 0.25, 0.5], ["Sb", "2c", 0.25, 0.25, 0.8674]], "relaxed_in": "r²SCAN+rVV10", "starting_structure": "a calculated one, made by putting other elements into a structure from the Materials Project or the Crystallography Open Database and relaxing it with the learned potential PET-OMat"}, "values": {"plasma_frequency_eV": 4.03, "rms_fermi_velocity_1e5_m_per_s": 6.88, "resistivity_times_mean_free_path_1e-16_ohm_m2": 22.6, "lowest_plasma_frequency_eV": 2.44, "highest_plasma_frequency_eV": 4.62, "resistivity_times_mean_free_path_along_best_axis_1e-16_ohm_m2": 17.3, "resistivity_times_mean_free_path_along_worst_axis_1e-16_ohm_m2": 57.1}, "ground_state": {"method": "r²SCAN+rVV10", "program": "dft", "energy_above_hull_meV_per_atom": 0, "magnetic_order": "none"}, "notes_on_the_results": {"notes": ["The plasma frequency is 4.62 eV in the ab plane and 2.44 along c, with a root mean square of 4.03. On their own k-mesh, these sums have 0.35 states per eV and atom at the Fermi level.", "The resistivity times λ is 17.3 × 10⁻¹⁶ Ω m² in the ab plane and 57.1 along c, with a harmonic mean of 22.6.", "The remaining notes are on the crystal's structure and ground state.", "The crystal's relaxation began in space group P2_1/m with 10 atoms in the primitive cell, and ended within 0.03 Å of the higher symmetry of space group P4/nmm."]}, "run_times": {"this_property": ["r²SCAN+rVV10 single point with band energies, 8 runs (10 atoms, 168 k-points): from 13 s (bands at 220 k-points) to 34 s (bands at 320 k-points) on 16 vCPUs (AMD EPYC), summing to 3.4 min.", "BoltzTraP2, band interpolation and Boltzmann transport, 4 runs (10 atoms, 6 bands): from 6 s (88 irreducible k-points) to 15 s (1,530 irreducible k-points) on 4 vCPUs (AMD EPYC), summing to 33 s.", "Together these used 57 vCPU-minutes."]}}